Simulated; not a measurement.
{"formula": "Rb2PrCl5", "space_group": "Pnma", "property": "phonon spectrum", "method": {"name": "harmonic phonons by finite displacements in r²SCAN+rVV10", "program": "Our DFT code for the forces and phonopy 4.13 for the interpolation, with our own scripts for the force constants and sums", "known_error": "In our tests of r²SCAN on insulators without moments, the highest optical frequency at Γ, without any longitudinal shift, was typically 1.3% from the measured one (91 crystals) and the entropy at 298 K 1.2% (62), with nine in ten within about 6 and 4%, but one soft polar mode was 30% too low."}, "notes": ["The force constants are from frozen waves at 8 distinct wavevectors, on a superlattice that is at least 16 Å across.", "The LO–TO splitting is from Born charges and ε∞ found by perturbation theory in our DFT code with r²SCAN.", "The optical frequencies at Γ are without the shift of the longitudinal modes.", "The sums over the modes are given whether or not the crystal survives to each temperature, and leave out anharmonicity and thermal expansion.", "The sums also lack the part of the 4f electrons that are held in the core.", "An instability between the calculated wavevectors could be missed, as could a weak one to a uniform strain.", "The Debye temperature is that of a Debye spectrum with the same mean frequency, and can lie far from the usual one, which rests on the sound waves.", "The dispersion's lines are in the reciprocal axes of the conventional cell, and run from Γ up to the wave that doubles the primitive cell. A point with * is interpolated, which is least sure for the lowest branches, and can make a real mode imaginary. At ζ = 0 the longitudinal modes have their shift for that direction. Only the lowest and the highest modes are listed, and … stands for the rest.", "Wavevectors q are in the reciprocal axes of the conventional cell.", "Our tests of these vibrations against measurement had no crystal with a partly filled 4f shell in the core.", "The remaining notes are on the crystal's structure and ground state.", "Pr is calculated as trivalent, with its 4f electrons held in the core, so their moment and levels are left out. Its PAW file is pslibrary's, regenerated with an added f projector that was set by agreement with VASP.", "The gap in r²SCAN+rVV10 is usually too narrow, but the 4f levels that are left out, above all Pr's and Tb's, can really lie inside a wide gap, and make the real one narrower still."], "structure": {"cell": {"a": 12.927, "b": 8.947, "c": 8.111}, "sites": [["Rb", "8d", 0.1705, 0.0076, 0.0613], ["Pr", "4c", 0.0065, 0.25, 0.5749], ["Cl", "4c", 0.0081, 0.25, 0.9198], ["Cl", "4c", 0.183, 0.25, 0.3796], ["Cl", "4c", 0.2962, 0.25, 0.8438], ["Cl", "8d", 0.0723, 0.5438, 0.6686]], "relaxed_in": "r²SCAN+rVV10", "starting_structure": "a calculated one from the Materials Project"}, "values": {"has_imaginary_modes": false, "highest_frequency_cm-1": 257, "optical_frequencies_at_gamma_cm-1": [35, 38, 39, 43, 47, 50, 53, 54, 56, 58, 58, 62, 64, 66, 68, 68, 69, 70, 71, 72, 74, 77, 79, 79, 81, 82, 85, 89, 90, 90, 91, 92, 94, 95, 96, 102, 103, 107, 112, 116, 116, 118, 122, 122, 122, 124, 126, 129, 130, 132, 137, 138, 138, 139, 140, 140, 143, 145, 151, 152, 156, 156, 158, 164, 164, 165, 167, 176, 176, 182, 183, 193, 194, 196, 196, 197, 198, 199, 206, 207, 212, 212, 214, 214, 217, 220, 222, 222, 232, 237, 241, 245, 248], "highest_longitudinal_frequency_at_gamma_cm-1": 257, "frequencies_at_zone_boundary_cm-1": {"q = (1/2, 0, 0)": [19, 19, 26, 26, 35, 35, 51, 51, 52, 52, 56, 56, 57, 57, 57, 57, 64, 64, 66, 66, 69, 69, 76, 76, 80, 80, 83, 83, 87, 87, 88, 88, 88, 88, 94, 94, 95, 95, 107, 107, 107, 107, 117, 117, 120, 120, 121, 121, 124, 124, 130, 130, 134, 134, 138, 138, 140, 140, 145, 145, 148, 148, 155, 155, 159, 159, 165, 165, 165, 165, 178, 178, 181, 181, 194, 194, 196, 196, 202, 202, 203, 203, 210, 210, 215, 215, 215, 215, 221, 221, 233, 233, 246, 246, 249, 249], "q = (0, 0, 1/2)": [27, 27, 39, 39, 46, 46, 48, 48, 52, 52, 54, 54, 56, 56, 61, 61, 62, 62, 68, 68, 69, 69, 71, 71, 76, 76, 78, 78, 84, 84, 88, 88, 92, 92, 92, 92, 94, 94, 104, 104, 108, 108, 115, 115, 121, 121, 122, 122, 127, 127, 130, 130, 133, 133, 136, 136, 140, 140, 141, 141, 145, 145, 153, 153, 156, 156, 166, 166, 170, 170, 175, 175, 183, 183, 194, 194, 197, 197, 198, 198, 202, 202, 211, 211, 213, 213, 222, 222, 225, 225, 236, 236, 244, 244, 248, 248], "q = (1/2, 0, 1/2)": [34, 34, 40, 40, 45, 45, 50, 50, 50, 50, 51, 51, 56, 56, 60, 60, 62, 62, 68, 68, 71, 71, 72, 72, 76, 76, 79, 79, 82, 82, 88, 88, 91, 91, 91, 91, 94, 94, 105, 105, 109, 109, 115, 115, 122, 122, 124, 124, 124, 124, 129, 129, 134, 134, 137, 137, 138, 138, 139, 139, 146, 146, 153, 153, 157, 157, 169, 169, 170, 170, 172, 172, 185, 185, 194, 194, 197, 197, 200, 200, 204, 204, 212, 212, 212, 212, 213, 213, 225, 225, 236, 236, 244, 244, 250, 250], "q = (1/2, 1/2, 0)": [35, 35, 35, 35, 44, 44, 44, 44, 57, 57, 57, 57, 64, 64, 64, 64, 65, 65, 65, 65, 71, 71, 71, 71, 80, 80, 80, 80, 86, 86, 86, 86, 91, 91, 91, 91, 95, 95, 95, 95, 110, 110, 110, 110, 120, 120, 120, 120, 128, 128, 128, 128, 136, 136, 136, 136, 142, 142, 142, 142, 154, 154, 154, 154, 163, 163, 163, 163, 175, 175, 175, 175, 184, 184, 184, 184, 203, 203, 203, 203, 207, 207, 207, 207, 215, 215, 215, 215, 228, 228, 228, 228, 247, 247, 247, 247], "q = (1/2, 1/2, 1/2)": [37, 37, 37, 37, 47, 47, 47, 47, 52, 52, 52, 52, 57, 57, 57, 57, 63, 63, 63, 63, 76, 76, 76, 76, 82, 82, 82, 82, 86, 86, 86, 86, 91, 91, 91, 91, 100, 100, 100, 100, 109, 109, 109, 109, 120, 120, 120, 120, 129, 129, 129, 129, 135, 135, 135, 135, 139, 139, 139, 139, 152, 152, 152, 152, 159, 159, 159, 159, 173, 173, 173, 173, 185, 185, 185, 185, 200, 200, 200, 200, 208, 208, 208, 208, 215, 215, 215, 215, 234, 234, 234, 234, 246, 246, 246, 246], "q = (0, 1/2, 0)": [38, 38, 40, 40, 44, 44, 48, 48, 49, 49, 56, 56, 56, 56, 62, 62, 67, 67, 68, 68, 71, 71, 76, 76, 76, 76, 83, 83, 83, 83, 89, 89, 90, 90, 94, 94, 95, 95, 97, 97, 105, 105, 113, 113, 119, 119, 122, 122, 127, 127, 127, 127, 136, 136, 138, 138, 139, 139, 144, 144, 154, 154, 156, 156, 161, 161, 162, 162, 171, 171, 178, 178, 182, 182, 185, 185, 200, 200, 201, 201, 210, 210, 210, 210, 214, 214, 221, 221, 225, 225, 228, 228, 245, 245, 246, 246], "q = (0, 1/2, 1/2)": [38, 38, 41, 41, 42, 42, 44, 44, 50, 50, 56, 56, 60, 60, 61, 61, 64, 64, 66, 66, 67, 67, 72, 72, 79, 79, 80, 80, 88, 88, 89, 89, 92, 92, 96, 96, 98, 98, 99, 99, 109, 109, 110, 110, 117, 117, 123, 123, 127, 127, 132, 132, 135, 135, 136, 136, 139, 139, 140, 140, 151, 151, 152, 152, 157, 157, 158, 158, 171, 171, 174, 174, 184, 184, 187, 187, 200, 200, 204, 204, 205, 205, 206, 206, 215, 215, 218, 218, 229, 229, 235, 235, 245, 245, 248, 248]}, "dispersion_cm-1": {"(ζ, 0, 0)": {"ζ = 0": [0, 0, 0, 35, 39, 39, 43, 47, 50, 53, 54, 56, 57, 58, 63, 64, 66, "…", 237, 241, 245, 248, 254], "ζ = 1/4*": [10, 14, 18, 29, 37, 40, 45, 50, 50, 53, 54, 57, 58, 58, 61, "…", 235, 244, 246, 248, 253], "ζ = 1/2": [19, 19, 26, 26, 35, 35, 51, 51, 52, 52, 56, 56, 57, 57, 57, 57, 64, 64, 66, 66, 69, 69, 76, 76, 80, 80, 83, 83, 87, 87, "…", 215, 215, 221, 221, 233, 233, 246, 246, 249, 249]}, "(0, ζ, 0)": {"ζ = 0": [0, 0, 0, 35, 38, 39, 43, 47, 50, 53, 54, 56, 57, 58, 63, 64, 66, "…", 237, 241, 241, 245, 248], "ζ = 1/4*": [20, 21, 34, 39, 41, 41, 48, 49, 50, 54, 55, 55, 56, 58, 60, "…", 237, 240, 243, 245, 248], "ζ = 1/2": [38, 38, 40, 40, 44, 44, 48, 48, 49, 49, 56, 56, 56, 56, 62, 62, 67, 67, 68, 68, 71, 71, 76, 76, 76, 76, 83, 83, 83, 83, "…", 221, 221, 225, 225, 228, 228, 245, 245, 246, 246]}, "(0, 0, ζ)": {"ζ = 0": [0, 0, 0, 35, 38, 39, 43, 47, 50, 53, 54, 56, 57, 58, 64, 66, 66, "…", 237, 238, 245, 248, 257], "ζ = 1/4*": [15, 23, 31, 36, 39, 42, 43, 47, 52, 53, 54, 54, 56, 62, 62, 63, "…", 235, 236, 246, 247, 253], "ζ = 1/2": [27, 27, 39, 39, 46, 46, 49, 49, 52, 52, 53, 53, 57, 57, 61, 61, 62, 62, 68, 68, 69, 69, 71, 71, 76, 76, 78, 78, 84, 84, "…", 222, 222, 225, 225, 236, 236, 244, 244, 248, 248]}}, "density_of_states": {"bin_width_cm-1": 20, "percent_of_modes": [0, 4, 11, 12, 13, 7, 13, 9, 7, 6, 10, 5, 4]}, "mean_frequency_cm-1": 129, "mean_frequency_by_element_cm-1": {"Rb": 78, "Pr": 115, "Cl": 152}, "debye_temperature_of_the_mean_frequency_K": 247, "widest_gap_cm-1": 0, "zero_point_energy_meV_per_atom": 23.9, "vibrational_free_energy_meV_per_atom": {"50 K": 23, "100 K": 17, "200 K": -9, "298 K": -46, "600 K": -202, "1000 K": -470}, "vibrational_entropy_J_per_K_mol_atoms": {"50 K": 6.5, "100 K": 16.7, "200 K": 31.3, "298 K": 40.7, "600 K": 57.7, "1000 K": 70.4}, "isochoric_heat_capacity_J_per_K_mol_atoms": {"50 K": 10.6, "100 K": 18.5, "200 K": 22.9, "298 K": 24.0, "600 K": 24.7, "1000 K": 24.9}, "isochoric_specific_heat_at_298_K_J_per_g_K": 0.393, "mean_on_site_force_constant_N_per_m": {"Rb": 36, "Pr": 150, "Cl": 55}, "rms_displacement_along_one_axis_at_298_K_Å": {"Rb": 0.151, "Pr": 0.117, "Cl": 0.145}, "rms_displacement_along_one_axis_at_0_K_Å": {"Rb": 0.054, "Pr": 0.04, "Cl": 0.063}, "rms_displacement_by_axis_at_298_K_Å": {"Rb": {"a": 0.153, "b": 0.139, "c": 0.159}, "Pr": {"a": 0.129, "b": 0.104, "c": 0.118}, "Cl": {"a": 0.156, "b": 0.136, "c": 0.141}}}, "ground_state": {"method": "r²SCAN+rVV10", "program": "our DFT code", "energy_above_hull_meV_per_atom": 0, "magnetic_order_without_4f_moments": "none"}, "notes_on_the_results": {"notes": ["The zone's boundary is listed only where a wave doubles the cell. The softest mode there has 38% of its kinetic energy on Rb, 35% on Cl and 27% on Pr, and moves the atoms mostly along c.", "The spectrum has no gap wider than 6 cm⁻¹."]}, "run_times": {"this_property": ["Our DFT code, r²SCAN+rVV10 single point (32 atoms, 16 k-points): 44 s on 4 vCPUs (AMD EPYC).", "Our DFT code, r²SCAN+rVV10 single point, 120 runs: from 14 s (32 atoms, 16 k-points) to 59 s (64 atoms, 8 k-points) on 16 vCPUs (AMD EPYC), summing to 66 min.", "Our DFT code, r²SCAN DFPT permittivity and Born charges with their ground state (32 atoms, 12 k-points, 48-point k-mesh for the field's response in a reduced basis): 6.1 min on 16 vCPUs (AMD EPYC).", "phonopy, phonon spectrum and thermal properties from given force constants (32 atoms): 5 s on 4 vCPUs (AMD EPYC).", "phonopy, phonon density of states from given force constants (32 atoms): 2 s on 4 vCPUs (AMD EPYC).", "phonopy, phonon dispersion from given force constants (32 atoms): 2 s on 4 vCPUs (AMD EPYC).", "Together these used 19 vCPU-hours."]}}